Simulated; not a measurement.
{"formula": "C2H6Cl3O2Ta", "space_group": "P-1", "property": "effective masses", "method": {"name": "r²SCAN+rVV10 without spin–orbit coupling or phonons, as the bare bands' conductivity masses, averaged over each edge's carriers at 300 K", "program": "The DFT code and BoltzTraP2 26.3.1"}, "notes": ["A carrier's mass is the harmonic mean over directions.", "The distance to the next band is the least at one k-point, among the states within 0.1 eV of the edge.", "A density-of-states mass gives the effective density of states at 300 K, and can lie under the conductivity mass where a band isn't parabolic.", "Spin–orbit coupling on its heavy atoms can change the masses markedly.", "Values are capped at 50 mₑ. A heavier mass is only rough, and the interpolation's noise can make it far too light.", "Coordinates of k are in the reciprocal axes of the conventional cell.", "The remaining notes are on the crystal's structure and ground state.", "In a crystal of molecules, the gap in r²SCAN+rVV10 was typically 35 to 45% narrower than by G₀W₀ in our tests."], "caution": "Some of these results are doubtful; see the notes after them.", "values": {"electron_mass_mₑ": 31, "electron_masses_by_direction_mₑ": {"at 6° from [110]": 19, "along [1−10]": 24, "normal to the ab plane": "over 50"}, "electron_density_of_states_mass_mₑ": 16, "effective_density_of_conduction_states_at_300_K_per_cm3": 1.7e+21, "conduction_bottom_at": "zone-boundary point k = (0.5, 0, 0)", "distance_to_the_next_conduction_band_eV": 0.0, "hole_mass_mₑ": 15, "hole_masses_by_direction_mₑ": {"at 4° from b": 6.6, "at 18° from the normal to the bc plane": 29, "at 16° from the normal to the ab plane": "over 50"}, "hole_density_of_states_mass_mₑ": 9.0, "effective_density_of_valence_states_at_300_K_per_cm3": 6.7e+20, "valence_top_at": "zone-boundary point k = (0, 0.5, 0)", "distance_to_the_next_valence_band_eV": 0.01}, "structure": {"cell": {"a": 8.13, "b": 8.972, "c": 10.435, "alpha": 76.77, "beta": 89.62, "gamma": 84.45}, "sites": [["Ta", "2i", 0.0462, 0.3034, 0.0297], ["Ta", "2i", 0.4422, 0.6938, 0.4482], ["H", "2i", 0.0399, 0.4033, 0.3166], ["H", "2i", 0.0049, 0.8769, 0.6253], ["H", "2i", 0.0881, 0.9612, 0.3185], ["H", "2i", 0.1, 0.4277, 0.7268], ["H", "2i", 0.1641, 0.6079, 0.7418], ["H", "2i", 0.2148, 0.0947, 0.3628], ["H", "2i", 0.3254, 0.4051, 0.2823], ["H", "2i", 0.3983, 0.0785, 0.8331], ["H", "2i", 0.3837, 0.5894, 0.2016], ["H", "2i", 0.4067, 0.9136, 0.0897], ["H", "2i", 0.4278, 0.0526, 0.1854], ["H", "2i", 0.4745, 0.5777, 0.7881], ["C", "2i", 0.0606, 0.5376, 0.7499], ["C", "2i", 0.0969, 0.0815, 0.3191], ["C", "2i", 0.4275, 0.477, 0.2618], ["C", "2i", 0.4673, 0.9362, 0.1754], ["O", "2i", 0.0012, 0.5116, 0.8839], ["O", "2i", 0.0862, 0.1687, 0.188], ["O", "2i", 0.4206, 0.8305, 0.2888], ["O", "2i", 0.4926, 0.494, 0.3861], ["Cl", "2i", 0.0631, 0.1521, 0.875], ["Cl", "2i", 0.162, 0.6475, 0.448], ["Cl", "2i", 0.24, 0.7254, 0.9568], ["Cl", "2i", 0.2756, 0.2644, 0.5512], ["Cl", "2i", 0.3284, 0.339, -0.0009], ["Cl", "2i", 0.3819, 0.85, 0.5966]], "relaxed_in": "r²SCAN+rVV10", "starting_structure": "a measured one from the Crystallography Open Database"}, "ground_state": {"method": "r²SCAN+rVV10", "program": "dft", "energy_above_hull_meV_per_atom": 103, "magnetic_order": "none"}, "notes_on_the_results": {"notes": ["Electrons, whose edge lies at the zone-boundary point k = (0.5, 0, 0): 19.2 mₑ at 6° from [110], 24.2 along [1−10] and 230 normal to the ab plane, with a harmonic mean of 30.7. Their density-of-states mass, with all bands and valleys, is 16.4 mₑ. At the edge's own wavevector, the next band lies 0.04 eV higher. Among the states within 0.1 eV of the edge, that vertical distance falls to zero.", "Holes, whose edge lies at the zone-boundary point k = (0, 0.5, 0): 6.57 mₑ at 4° from b, 28.7 at 18° from the normal to the bc plane and 89 at 16° from the normal to the ab plane, with a harmonic mean of 15.1. Their density-of-states mass, with all bands and valleys, is 8.95 mₑ. At the edge's own wavevector, the next band lies 0.16 eV lower. Among the states within 0.1 eV of the edge, that vertical distance falls to about 0.01 eV.", "HSE06 puts the conduction bottom at zone-boundary point k = (0.5, 0, −0.5), so the electrons' masses may differ from these."], "on_the_method": {"known_error": "We have no test on crystals of molecules or on bands as narrow as its electrons' and holes', whose masses depend strongly on the functional, and whose real carriers often hop as small polarons."}}, "run_times": {"this_property": ["r²SCAN+rVV10 single point with band energies, 5 runs (56 atoms, 18 k-points): from 12 s (bands at 1 k-point) to 80 s (bands at 262 k-points) on 16 vCPUs, summing to 3.2 min.", "BoltzTraP2, band interpolation and Boltzmann transport (56 atoms, 14 bands, 260 irreducible k-points): 3 s on 4 vCPUs (AMD EPYC).", "Together these used 52 vCPU-minutes."]}}